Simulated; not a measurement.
{"formula": "HfB12", "space_group": "Fm-3m", "property": "optical response and colour of a metal", "method": {"name": "r²SCAN", "program": "dft", "known_error": "In our tests on 21 metals, its reflectance near 633 nm missed the measured one by 4 percentage points in the median, but by 19 to 28 in copper, TiN and AuAl₂, and in an earlier test by 38 in VN."}, "notes": ["The spectrum is that of independent particles, without local fields or spin–orbit coupling. The free electrons' damping isn't calculated, but taken as 0.1 eV. The transitions between bands are smeared by 0.1 eV, and their lifetimes, which would smooth peaks and dips, are left out.", "A reflectance is a flat surface's at normal incidence, and the colour is that of its mirror reflection in daylight. They and ε are means over polarisations. The film is free-standing and has that mean ε, and the sunlight is AM1.5G. The sphere is far smaller than the wavelength, and a value for a range is a mean over photon energy. The dip is the lowest clear local minimum from 390 to 750 nm, and its place is only rough.", "The lowest plasmon is taken as the first energy at which ε₁ rises through zero with an ε₂ under 2, or under 5 if that zero is sharp. The strongest peak of energy loss can lie far higher."], "values": {"unscreened_plasma_energy_of_free_electrons_eV": 6.75, "lowest_plasmon_eV": 2.06, "interband_onset_eV": null, "width_of_clear_window_above_plasmon_eV": 0.0, "reflectance_percent": {"450 nm": 29, "550 nm": 17, "633 nm": 45, "650 nm": 55}, "permittivity_at_633_nm": {"ε1": -2.0, "ε2": 2.9}, "dip_in_reflectance": {"wavelength_nm": 570, "reflectance_percent": 16}, "interband_ε2": {"0.5 eV": 15, "0.75 eV": 8.7, "1 eV": 7.4, "1.25 eV": 9.1, "1.5 eV": 4.9, "2 eV": 2.3, "3 eV": 7.3, "5 eV": 11}, "plasmonic_quality_−ε1/ε2_at_633_nm": 0.7, "colour_CIELAB": {"L*": 55, "a*": 19, "b*": -10, "C*": 22}, "sunlight_absorbed_by_an_opaque_piece_percent": 40, "daylight_through_a_10_nm_film_percent": 68, "absorption_of_a_small_sphere_in_water_um2_per_um3": {"400 to 700 nm": 23, "700 to 1350 nm": 7.8}, "mean_interband_ε2_from_800_to_2500_nm": 8.4}, "structure": {"cell": {"a": 7.373}, "sites": [["Hf", "4a", 0, 0, 0], ["B", "48i", 0.5, 0.1698, 0.1698]], "relaxed_in": "r²SCAN", "starting_structure": "a calculated one from the Materials Project"}, "ground_state": {"method": "r²SCAN", "program": "dft", "energy_above_hull_meV_per_atom": 52, "magnetic_order": "none"}, "notes_on_the_results": {"notes": ["With the transitions between bands, the lowest plasmon lies at 2.06 eV, where the mean ε₁ rises through zero and ε₂, with the free electrons' part, is 2.9. With such a loss a zero counts only if its width is under a fifth of its energy, and this one's is 0.32 eV.", "Up to 8 eV, the mean ε₂ of the transitions between bands has local peaks of 9.9 at 3.6 eV, 12 at 5.2 eV and 9.2 at 7.4 eV. It is already over 1 at 0.3 eV, the lowest energy that is looked at, so no onset is given. It is over 1 at the plasmon, so no clear window, in which it would stay under 1, opens there.", "Between 0.5 and 5 eV, a small sphere of it in water absorbs with its most prominent peak at 1.91 eV, where its cross-section for each volume is 67 μm² per μm³ and ε is −3.0 + 3.0i. The sphere's plasmon needs ε₁ near −3.5 and a small ε₂."]}, "run_times": {"this_property": ["r²SCAN single point with independent-particle optics (13 atoms, 9×9×9 k-mesh, 43 empty bands): 2.9 min on 4 vCPUs (Intel Xeon)."]}}